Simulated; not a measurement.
{"formula": "ZrGeTe4", "space_group": "Cmc2_1", "property": "electronic permittivity and Born charges", "method": {"name": "HSE06 perturbation theory, with the ions held, on the structure from r²SCAN+rVV10", "program": "dft", "known_error": "In our tests of HSE06 on 19 crystals without moments, the electronic permittivity was typically 2% from the measured one, and at worst 35% too low."}, "notes": ["The structure's stability wasn't tested in HSE06.", "The values leave out spin–orbit coupling."], "caution": "Some of these results are doubtful; see the notes after them.", "structure": {"cell": {"a": 4.007, "b": 16.194, "c": 11.078}, "sites": [["Zr", "4a", 0, 0.1529, 0], ["Ge", "4a", 0, 0.2716, 0.1911], ["Te", "4a", 0, 0.1208, 0.7264], ["Te", "4a", 0, 0.2217, 0.4233], ["Te", "4a", 0, 0.3994, 0.6859], ["Te", "4a", 0, 0.4815, 0.4698]], "relaxed_in": "r²SCAN+rVV10", "starting_structure": "a measured one from the Crystallography Open Database"}, "values": {"electronic_permittivity": null, "refractive_index": null, "principal_refractive_indices": null, "birefringence": null, "reflectance_below_the_gap": null, "electronic_polarisability_Å3_per_formula_unit": null, "electronic_permittivity_tensor": null, "born_charges_e": null}, "ground_state": {"method": "r²SCAN+rVV10", "program": "dft", "energy_above_hull_meV_per_atom": 0, "magnetic_order": "none"}, "notes_on_the_results": {"notes": ["The numbers that follow are only as calculated, and are too unsure to count as results. The response to a field didn't converge with the k-points of our usual mesh, and no finer one was run.", "Electronic permittivity ε∞, with the ions held: 12.41 along a, 8.60 along b and 12.85 along c, with a mean of 11.29. Well below the gap and above the vibrations, the mean gives a refractive index of 3.360, and the birefringence is 0.651. Light that passes straight through the layers has indices of 3.523 and 3.584, which differ by 0.061.", "Born charges in e, as means over directions: Zr +2.31 (principal values +0.75, +2.26 and +3.93), Ge +2.32 (principal values +1.38, +2.44 and +3.14), Te1 −1.28 (principal values −2.10, −1.29 and −0.46), Te2 −2.09 (principal values −2.92, −2.49 and −0.87), Te3 −0.99 (principal values −1.85, −0.92 and −0.21), Te4 −0.26 (principal values −1.55, −0.17 and +0.94).", "Where the gap without exact exchange is narrow or closed, as it is here, HSE06's electronic permittivity can be far off.", "The remaining notes are on the crystal's structure and ground state.", "In r²SCAN+rVV10, a gap as narrow as this crystal's is often half the real one, or less."]}, "run_times": {"this_property": ["HSE06 single point (12 atoms, 24 k-points): 39 s on 16 vCPUs (AMD EPYC).", "HSE06 DFPT permittivity and Born charges with their ground state (12 atoms, 24 k-points): 21 min on 32 vCPUs (AMD EPYC).", "Together these used 11 vCPU-hours."]}}